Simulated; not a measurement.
{"material": "amorphous Sc₀.₇Zr₀.₃O₁.₆₅ on In₂AsP", "family": "amorphous insulators on silicon, germanium and other cubic channels", "design": {"channel": "In2AsP", "host": "Sc", "guest": "Zr", "share": 0.3, "nitrogen": 0}, "what": "one periodic stack of amorphous Sc₀.₇Zr₀.₃O₁.₆₅ and In₂AsP(001), with two interfaces", "formula": "In48Sc40Zr17As20O106P20", "method": "A stack is periodic, with two abrupt interfaces on In₂AsP(001), and has no native oxide, interlayer, hydrogen or fixed charge. Both of the channel's faces end in In. The insulator has just enough extra anions to take the electrons of the faces' cut bonds. The channel is an unstrained, ordered cell of eight atoms, and not a random alloy. The insulator was melted and quenched between the faces by the learned potential PET-MAD, with every mass set to 25 u, under restraints that keep the channel whole, its back bonds free of anions, the anions apart and the film unpolarised. Then r²SCAN relaxed it for up to about eight steps at one k-point, with the channel's inner planes held, and lined up the two sides by the potentials at their atoms. The insulator's edges are medians over 6 cells of the glass alone, which PET-MAD quenched and r²SCAN relaxed. They are from PBE0 with 1/ε∞ of exact exchange, in one snapshot of PET-MAD's zero-point and 300 K vibrations. The channel's edges are HSE06's at r²SCAN's lattice, with the valence edge raised as spin–orbit coupling raises r²SCAN's. The code is our DFT code, but for the channel's lattice and spin–orbit shift and the glass's ε∞, which are VASP's.", "check_against_measurements": {"summary": "This method failed its check, against internal photoemission from one group on 12 channels and photoemission from seven groups on silicon. Between channels, a change in the insulator's conduction edge over the channel's valence edge was 0.68 eV off (root mean square), where 0.5 was allowed and predicting no change gives 0.70. A change of insulator was 0.69 eV off for electrons, against 0.64, and 0.87 for holes, against 0.92. Without silica, both were about twice as far off as predicting no change. Against internal photoemission, the conduction edges of insulators other than silica lay 0.5 eV too low on silicon, on average, and 0.5 eV too high on germanium. Barriers for holes were 0.7 eV too high on average, and Al₂O₃'s and HfO₂'s on silicon 0.9 to 2.3 eV too high. Nine of the alloy channels weren't compared, SiGe among them. The channel's gap, which the barrier for electrons subtracts, is unchecked, as are the density, the permittivity and the bonds.", "properties": {}}, "caveats": ["The potential feels no long-range field, and it sets where the ions near the interface end up, and so the interface's dipole. Melting eight pairs again in r²SCAN moved their mean barriers by up to 0.7 eV, and the standard errors leave that out.", "A stack has a gap if r²SCAN gives it over 0.3 eV at its one k-point. The others are averaged in, and the mean is unsound if they are the majority.", "By our own rule, a cell is partly crystallised if its cations' strongest Bragg peak is over half a perfect crystal's. Glassy ones have 0.15 to 0.4 of it, and some lie between.", "The hybrid's gaps of these glasses can miss those of real films by about 2 eV either way. Silica's is 9.9 eV against a measured 8.9 (Afanas'ev and Stesmans, 2000)."], "this_stack": {"electron_barrier_ev": 2.949, "hole_barrier_ev": 2.135, "r2scan_gap_at_one_k_point_ev": 1.557}, "mean_of_all_stacks": {"electron_barrier_ev": 2.983, "hole_barrier_ev": 2.099, "percent_with_a_gap": 100.0}, "partly_crystallised": false, "strongest_bragg_peak_of_the_cations": 0.246, "mean_atom_of_the_channel_faces": {"bonds_to_insulator_anions": 2.188, "bonds_to_insulator_cations": 0.188, "bonds_along_the_face": 0.0, "share_with_under_four_bonds": 0.062}, "largest_force_left_ev_angstrom": 0.112, "quench_ps": 13.8, "structure_from_learned_potential": {"lattice_angstrom": [[12.012, 0.0, 0.0], [0.0, 12.012, 0.0], [0.0, 0.0, 33.079]], "sites_fractional": [["In", 0.0343, 0.0076, 0.4512], ["In", 0.2243, 0.2544, 0.4562], ["In", 0.9906, 0.4799, 0.4582], ["In", 0.3107, 0.7966, 0.4502], ["In", 0.5199, 0.0212, 0.4561], ["In", 0.7562, 0.2526, 0.4488], ["In", 0.5218, 0.5021, 0.4568], ["In", 0.7799, 0.8078, 0.4559], ["P", 0.1225, 0.3839, 0.4084], ["As", 0.3775, 0.1416, 0.4134], ["P", 0.1498, 0.8779, 0.4077], ["As", 0.3902, 0.6247, 0.4113], ["P", 0.6359, 0.3837, 0.4071], ["As", 0.8886, 0.1233, 0.4077], ["P", 0.6312, 0.8879, 0.4092], ["As", 0.8782, 0.6354, 0.4166], ["In", 0.0069, 0.2537, 0.3622], ["In", 0.2571, 0.0127, 0.363], ["In", 0.0115, 0.7522, 0.3658], ["In", 0.2511, 0.5069, 0.364], ["In", 0.5087, 0.256, 0.3641], ["In", 0.7523, 0.0067, 0.3623], ["In", 0.513, 0.7543, 0.3636], ["In", 0.7557, 0.5117, 0.3639], ["P", 0.125, 0.125, 0.3177], ["As", 0.375, 0.375, 0.3177], ["P", 0.125, 0.625, 0.3177], ["As", 0.375, 0.875, 0.3177], ["P", 0.625, 0.125, 0.3177], ["As", 0.875, 0.375, 0.3177], ["P", 0.625, 0.625, 0.3177], ["As", 0.875, 0.875, 0.3177], ["In", 0.004, 0.0, 0.2723], ["In", 0.246, 0.25, 0.2723], ["In", 0.004, 0.5, 0.2723], ["In", 0.246, 0.75, 0.2723], ["In", 0.504, 0.0, 0.2723], ["In", 0.746, 0.25, 0.2723], ["In", 0.504, 0.5, 0.2723], ["In", 0.746, 0.75, 0.2723], ["P", 0.125, 0.375, 0.2269], ["As", 0.375, 0.125, 0.2269], ["P", 0.125, 0.875, 0.2269], ["As", 0.375, 0.625, 0.2269], ["P", 0.625, 0.375, 0.2269], ["As", 0.875, 0.125, 0.2269], ["P", 0.625, 0.875, 0.2269], ["As", 0.875, 0.625, 0.2269], ["In", 0.004, 0.25, 0.1816], ["In", 0.246, 0.0, 0.1816], ["In", 0.004, 0.75, 0.1816], ["In", 0.246, 0.5, 0.1816], ["In", 0.504, 0.25, 0.1816], ["In", 0.746, 0.0, 0.1816], ["In", 0.504, 0.75, 0.1816], ["In", 0.746, 0.5, 0.1816], ["P", 0.125, 0.125, 0.1362], ["As", 0.375, 0.375, 0.1362], ["P", 0.125, 0.625, 0.1362], ["As", 0.375, 0.875, 0.1362], ["P", 0.625, 0.125, 0.1362], ["As", 0.875, 0.375, 0.1362], ["P", 0.625, 0.625, 0.1362], ["As", 0.875, 0.875, 0.1362], ["In", 0.0106, 0.9979, 0.0892], ["In", 0.2479, 0.2482, 0.0866], ["In", 0.0037, 0.4995, 0.0899], ["In", 0.243, 0.756, 0.0897], ["In", 0.4991, 0.0032, 0.0889], ["In", 0.7497, 0.2469, 0.0925], ["In", 0.504, 0.4965, 0.0916], ["In", 0.7488, 0.7498, 0.0916], ["P", 0.1128, 0.3674, 0.0398], ["As", 0.3788, 0.1221, 0.0357], ["P", 0.118, 0.867, 0.0412], ["As", 0.386, 0.6319, 0.045], ["P", 0.6184, 0.3595, 0.049], ["As", 0.8861, 0.1364, 0.0461], ["P", 0.6305, 0.8779, 0.0461], ["As", 0.8776, 0.6303, 0.0449], ["In", 0.9553, 0.2732, 0.9862], ["In", 0.2379, 0.988, 0.9946], ["In", 0.9794, 0.7451, 0.9865], ["In", 0.2208, 0.5277, 0.012], ["In", 0.548, 0.2192, 0.9932], ["In", 0.7618, 0.0001, 0.0045], ["In", 0.5405, 0.7346, 0.0005], ["In", 0.7313, 0.4986, 0.0108], ["Sc", 0.1242, 0.852, 0.8315], ["Sc", 0.1924, 0.2273, 0.6324], ["Zr", 0.4367, 0.5921, 0.6955], ["Zr", 0.1358, 0.4142, 0.5525], ["Sc", 0.44, 0.3215, 0.6782], ["O", 0.8155, 0.1295, 0.5414], ["O", 0.5733, 0.4811, 0.7941], ["O", 0.9496, 0.41, 0.7818], ["O", 0.3826, 0.3838, 0.8577], ["Sc", 0.4293, 0.4046, 0.797], ["O", 0.1007, 0.379, 0.7199], ["O", 0.8857, 0.1979, 0.8541], ["O", 0.6367, 0.0651, 0.7209], ["Zr", 0.3446, 0.8682, 0.5465], ["Sc", 0.2736, 0.6483, 0.7703], ["O", 0.6477, 0.6154, 0.976], ["O", 0.05, 0.9749, 0.5422], ["O", 0.456, 0.2221, 0.7276], ["Sc", 0.9624, 0.4386, 0.6265], ["Sc", 0.3442, 0.5459, 0.876], ["O", 0.5257, 0.7758, 0.9406], ["O", 0.3222, 0.9519, 0.9394], ["Sc", 0.8065, 0.1, 0.6029], ["O", 0.7824, 0.5093, 0.7321], ["O", 0.066, 0.8311, 0.9376], ["Sc", 0.3965, 0.3359, 0.5394], ["O", 0.5083, 0.846, 0.7945], ["Sc", 0.6179, 0.4689, 0.5453], ["O", 0.8813, 0.9008, 0.9748], ["Sc", 0.9035, 0.5998, 0.5547], ["O", 0.613, 0.0546, 0.8131], ["Zr", 0.7382, 0.6723, 0.724], ["Sc", 0.2818, 0.2539, 0.8444], ["O", 0.4229, 0.8963, 0.4861], ["Zr", 0.5379, 0.6558, 0.8031], ["O", 0.9064, 0.7355, 0.7324], ["O", 0.7209, 0.3362, 0.5351], ["O", 0.9132, 0.9065, 0.4758], ["O", 0.0019, 0.3504, 0.9311], ["O", 0.4696, 0.2307, 0.8119], ["Sc", 0.3496, 0.9303, 0.8007], ["Zr", 0.1172, 0.3775, 0.7791], ["Sc", 0.0789, 0.9232, 0.6029], ["Sc", 0.6106, 0.6394, 0.9139], ["O", 0.6983, 0.2704, 0.7654], ["O", 0.1409, 0.3753, 0.8432], ["Sc", 0.879, 0.2575, 0.7901], ["O", 0.8426, 0.4053, 0.6646], ["Sc", 0.6422, 0.1905, 0.536], ["O", 0.8715, 0.2679, 0.603], ["O", 0.3575, 0.1305, 0.8769], ["Zr", 0.7201, 0.3212, 0.6359], ["O", 0.4578, 0.4668, 0.5701], ["O", 0.2364, 0.071, 0.7944], ["O", 0.9007, 0.9555, 0.5988], ["Sc", 0.521, 0.1231, 0.8609], ["O", 0.423, 0.0236, 0.7552], ["Zr", 0.1556, 0.6947, 0.9179], ["O", 0.7953, 0.8964, 0.8151], ["Sc", 0.3962, 0.1093, 0.5858], ["O", 0.6822, 0.6773, 0.7799], ["Zr", 0.8901, 0.2841, 0.5411], ["Sc", 0.624, 0.7227, 0.5415], ["O", 0.4672, 0.4423, 0.7267], ["O", 0.6529, 0.1798, 0.5993], ["O", 0.8903, 0.3463, 0.48], ["O", 0.8982, 0.258, 0.7278], ["Sc", 0.1452, 0.694, 0.5436], ["O", 0.939, 0.6271, 0.9375], ["O", 0.0603, 0.2591, 0.5432], ["O", 0.0091, 0.8252, 0.6481], ["O", 0.0348, 0.5318, 0.6741], ["O", 0.3744, 0.5763, 0.8156], ["O", 0.9106, 0.1422, 0.9441], ["O", 0.2931, 0.0297, 0.5446], ["Zr", 0.8765, 0.4849, 0.9224], ["Sc", 0.197, 0.4572, 0.6795], ["O", 0.4905, 0.5377, 0.9025], ["Zr", 0.0209, 0.2897, 0.8753], ["Zr", 0.2223, 0.039, 0.8965], ["O", 0.2493, 0.3594, 0.5083], ["O", 0.9438, 0.4529, 0.8669], ["Sc", 0.4171, 0.851, 0.9057], ["O", 0.2739, 0.2865, 0.6808], ["Sc", 0.3755, 0.5846, 0.5988], ["O", 0.2836, 0.2485, 0.5824], ["O", 0.3667, 0.4778, 0.6517], ["O", 0.164, 0.1074, 0.7196], ["O", 0.242, 0.8084, 0.7869], ["O", 0.139, 0.0787, 0.6103], ["O", 0.4571, 0.1613, 0.6422], ["O", 0.0492, 0.2196, 0.7964], ["Sc", 0.5098, 0.8201, 0.6238], ["O", 0.7119, 0.4951, 0.9057], ["O", 0.1363, 0.1216, 0.4801], ["O", 0.7401, 0.8225, 0.5176], ["O", 0.5206, 0.9214, 0.6753], ["O", 0.9005, 0.5978, 0.6149], ["O", 0.6729, 0.1129, 0.9664], ["O", 0.4416, 0.6811, 0.7485], ["O", 0.5148, 0.3795, 0.5003], ["Sc", 0.9018, 0.8958, 0.5367], ["O", 0.6631, 0.4574, 0.6078], ["O", 0.0676, 0.5437, 0.5122], ["O", 0.981, 0.7468, 0.5482], ["O", 0.0828, 0.7127, 0.8586], ["Sc", 0.7219, 0.6122, 0.625], ["O", 0.3142, 0.7121, 0.9012], ["O", 0.8263, 0.9984, 0.893], ["O", 0.1484, 0.5466, 0.7915], ["O", 0.1811, 0.5396, 0.894], ["O", 0.5179, 0.333, 0.9504], ["Zr", 0.3042, 0.1563, 0.7444], ["O", 0.1253, 0.0519, 0.9495], ["Zr", 0.5969, 0.0734, 0.6578], ["O", 0.0166, 0.9237, 0.7911], ["O", 0.2196, 0.5592, 0.5732], ["O", 0.2723, 0.913, 0.8581], ["Sc", 0.9269, 0.4199, 0.7193], ["O", 0.419, 0.6926, 0.6452], ["O", 0.6347, 0.2238, 0.8858], ["Sc", 0.629, 0.8891, 0.835], ["Sc", 0.8083, 0.1257, 0.7186], ["Sc", 0.8988, 0.0178, 0.8378], ["Sc", 0.8403, 0.8894, 0.6524], ["O", 0.5877, 0.5992, 0.5025], ["Sc", 0.9657, 0.6842, 0.6711], ["Sc", 0.0755, 0.5432, 0.8471], ["O", 0.2484, 0.7612, 0.5061], ["Zr", 0.5709, 0.1624, 0.7692], ["O", 0.2792, 0.3029, 0.7804], ["O", 0.6427, 0.7413, 0.6028], ["Sc", 0.7636, 0.1418, 0.9136], ["O", 0.4772, 0.1885, 0.5437], ["O", 0.8811, 0.9761, 0.7042], ["O", 0.6151, 0.3306, 0.6825], ["O", 0.7015, 0.97, 0.6287], ["O", 0.8005, 0.7259, 0.6648], ["O", 0.6411, 0.1356, 0.4775], ["Sc", 0.5519, 0.9128, 0.7344], ["O", 0.6146, 0.6072, 0.687], ["O", 0.8317, 0.3974, 0.9745], ["O", 0.9594, 0.44, 0.5638], ["O", 0.523, 0.9568, 0.8758], ["O", 0.7406, 0.5983, 0.556], ["Zr", 0.9729, 0.9809, 0.9311], ["O", 0.5862, 0.7251, 0.858], ["O", 0.1476, 0.6435, 0.9767], ["O", 0.7606, 0.1563, 0.6624], ["O", 0.2066, 0.8187, 0.5809], ["Zr", 0.8647, 0.8855, 0.7579], ["Sc", 0.1461, 0.1073, 0.5437], ["Sc", 0.5707, 0.3845, 0.9012], ["O", 0.4476, 0.7349, 0.5645], ["O", 0.4511, 0.9474, 0.5898], ["Sc", 0.6407, 0.4199, 0.7373], ["O", 0.7075, 0.8482, 0.7337], ["O", 0.8761, 0.0804, 0.7768], ["O", 0.2645, 0.5814, 0.7143], ["Sc", 0.0746, 0.0768, 0.7679], ["O", 0.1224, 0.3791, 0.6196], ["O", 0.154, 0.1893, 0.8803], ["O", 0.0506, 0.9782, 0.8717]]}, "structure_after_r2scan": {"lattice_angstrom": [[12.012, 0.0, 0.0], [0.0, 12.012, 0.0], [0.0, 0.0, 33.079]], "sites_fractional": [["In", 0.0198, 0.0038, 0.4503], ["In", 0.2134, 0.2443, 0.4559], ["In", 0.9843, 0.4709, 0.4576], ["In", 0.2975, 0.7932, 0.4503], ["In", 0.5087, 0.0091, 0.4549], ["In", 0.7372, 0.257, 0.4555], ["In", 0.5061, 0.4979, 0.4547], ["In", 0.7714, 0.8005, 0.4553], ["P", 0.1179, 0.3779, 0.4079], ["As", 0.3718, 0.1378, 0.4136], ["P", 0.141, 0.8772, 0.4073], ["As", 0.3792, 0.6246, 0.4103], ["P", 0.6297, 0.3821, 0.4073], ["As", 0.8742, 0.1285, 0.4111], ["P", 0.6255, 0.8818, 0.4081], ["As", 0.8743, 0.63, 0.4167], ["In", 0.9997, 0.2472, 0.3631], ["In", 0.2538, 0.0097, 0.3631], ["In", 0.0072, 0.7483, 0.3658], ["In", 0.2461, 0.5022, 0.3636], ["In", 0.5057, 0.2522, 0.3644], ["In", 0.7503, 0.0055, 0.3634], ["In", 0.508, 0.7494, 0.3633], ["In", 0.753, 0.5079, 0.3641], ["P", 0.125, 0.125, 0.3177], ["As", 0.375, 0.375, 0.3177], ["P", 0.125, 0.625, 0.3177], ["As", 0.375, 0.875, 0.3177], ["P", 0.625, 0.125, 0.3177], ["As", 0.875, 0.375, 0.3177], ["P", 0.625, 0.625, 0.3177], ["As", 0.875, 0.875, 0.3177], ["In", 0.004, 0.0, 0.2723], ["In", 0.246, 0.25, 0.2723], ["In", 0.004, 0.5, 0.2723], ["In", 0.246, 0.75, 0.2723], ["In", 0.504, 0.0, 0.2723], ["In", 0.746, 0.25, 0.2723], ["In", 0.504, 0.5, 0.2723], ["In", 0.746, 0.75, 0.2723], ["P", 0.125, 0.375, 0.2269], ["As", 0.375, 0.125, 0.2269], ["P", 0.125, 0.875, 0.2269], ["As", 0.375, 0.625, 0.2269], ["P", 0.625, 0.375, 0.2269], ["As", 0.875, 0.125, 0.2269], ["P", 0.625, 0.875, 0.2269], ["As", 0.875, 0.625, 0.2269], ["In", 0.004, 0.25, 0.1816], ["In", 0.246, 0.0, 0.1816], ["In", 0.004, 0.75, 0.1816], ["In", 0.246, 0.5, 0.1816], ["In", 0.504, 0.25, 0.1816], ["In", 0.746, 0.0, 0.1816], ["In", 0.504, 0.75, 0.1816], ["In", 0.746, 0.5, 0.1816], ["P", 0.125, 0.125, 0.1362], ["As", 0.375, 0.375, 0.1362], ["P", 0.125, 0.625, 0.1362], ["As", 0.375, 0.875, 0.1362], ["P", 0.625, 0.125, 0.1362], ["As", 0.875, 0.375, 0.1362], ["P", 0.625, 0.625, 0.1362], ["As", 0.875, 0.875, 0.1362], ["In", 0.0108, 0.9956, 0.0893], ["In", 0.2466, 0.2482, 0.0861], ["In", 0.0041, 0.4978, 0.0895], ["In", 0.2426, 0.7548, 0.0893], ["In", 0.4953, 0.0044, 0.0886], ["In", 0.747, 0.2486, 0.0919], ["In", 0.5006, 0.4988, 0.091], ["In", 0.7466, 0.7508, 0.091], ["P", 0.1064, 0.3608, 0.0398], ["As", 0.367, 0.1137, 0.0355], ["P", 0.1047, 0.8542, 0.0421], ["As", 0.3813, 0.6307, 0.0433], ["P", 0.6068, 0.3526, 0.0491], ["As", 0.8802, 0.1298, 0.0464], ["P", 0.6236, 0.8752, 0.046], ["As", 0.8673, 0.6205, 0.0455], ["In", 0.9376, 0.2556, 0.9843], ["In", 0.2201, 0.9748, 0.9954], ["In", 0.9605, 0.7272, 0.9852], ["In", 0.2146, 0.5216, 0.0129], ["In", 0.5355, 0.2095, 0.9933], ["In", 0.7535, 0.9971, 0.0036], ["In", 0.5367, 0.7331, 0.9987], ["In", 0.7199, 0.49, 0.0104], ["Sc", 0.1085, 0.8326, 0.8322], ["Sc", 0.1773, 0.2119, 0.6285], ["Zr", 0.4165, 0.5672, 0.6966], ["Zr", 0.1227, 0.4023, 0.5519], ["Sc", 0.4185, 0.2944, 0.6794], ["O", 0.8083, 0.1093, 0.5421], ["O", 0.5572, 0.4578, 0.7932], ["O", 0.9341, 0.3881, 0.7813], ["O", 0.3739, 0.362, 0.8596], ["Sc", 0.4118, 0.3859, 0.7959], ["O", 0.0874, 0.3595, 0.7205], ["O", 0.8583, 0.1795, 0.8548], ["O", 0.6236, 0.0408, 0.7215], ["Zr", 0.3378, 0.8534, 0.5468], ["Sc", 0.2587, 0.6293, 0.7711], ["O", 0.6403, 0.6096, 0.9755], ["O", 0.0413, 0.9584, 0.5419], ["O", 0.4397, 0.1912, 0.7277], ["Sc", 0.9446, 0.4176, 0.6245], ["Sc", 0.3262, 0.524, 0.8765], ["O", 0.5128, 0.7658, 0.9385], ["O", 0.3051, 0.9388, 0.9415], ["Sc", 0.7957, 0.0818, 0.6039], ["O", 0.7734, 0.4843, 0.734], ["O", 0.0445, 0.8129, 0.9369], ["Sc", 0.3849, 0.3222, 0.5372], ["O", 0.5026, 0.817, 0.7927], ["Sc", 0.6069, 0.4499, 0.5409], ["O", 0.8625, 0.8839, 0.975], ["Sc", 0.8986, 0.5851, 0.5513], ["O", 0.6064, 0.0368, 0.8156], ["Zr", 0.7277, 0.6448, 0.7259], ["Sc", 0.2639, 0.236, 0.8467], ["O", 0.4142, 0.8855, 0.4862], ["Zr", 0.5256, 0.6328, 0.8023], ["O", 0.8961, 0.7144, 0.7319], ["O", 0.7072, 0.3109, 0.5254], ["O", 0.9048, 0.8967, 0.4753], ["O", 0.9764, 0.3262, 0.9283], ["O", 0.4485, 0.202, 0.811], ["Sc", 0.3499, 0.9045, 0.81], ["Zr", 0.1012, 0.3571, 0.7794], ["Sc", 0.0658, 0.9044, 0.6024], ["Sc", 0.5941, 0.6218, 0.9133], ["O", 0.6834, 0.2489, 0.7642], ["O", 0.1276, 0.3589, 0.8438], ["Sc", 0.8558, 0.24, 0.7888], ["O", 0.8218, 0.3919, 0.6631], ["Sc", 0.635, 0.163, 0.5355], ["O", 0.8562, 0.2535, 0.6022], ["O", 0.3389, 0.1164, 0.8812], ["Zr", 0.7013, 0.3017, 0.6359], ["O", 0.4502, 0.4504, 0.5687], ["O", 0.2246, 0.053, 0.8041], ["O", 0.888, 0.9369, 0.5988], ["Sc", 0.4975, 0.1036, 0.8598], ["O", 0.4133, 0.9962, 0.7617], ["Zr", 0.1355, 0.6751, 0.9183], ["O", 0.7791, 0.8736, 0.8136], ["Sc", 0.3912, 0.0955, 0.5846], ["O", 0.6741, 0.6523, 0.7821], ["Zr", 0.8836, 0.2654, 0.5403], ["Sc", 0.6168, 0.7071, 0.5407], ["O", 0.4375, 0.4136, 0.7288], ["O", 0.641, 0.1587, 0.5983], ["O", 0.8891, 0.3379, 0.4813], ["O", 0.8853, 0.236, 0.7271], ["Sc", 0.1379, 0.6814, 0.5438], ["O", 0.9255, 0.6062, 0.9365], ["O", 0.05, 0.2409, 0.5444], ["O", 0.9923, 0.8017, 0.6469], ["O", 0.0167, 0.5069, 0.6733], ["O", 0.3598, 0.5525, 0.8163], ["O", 0.8864, 0.1193, 0.9456], ["O", 0.2858, 0.0134, 0.5453], ["Zr", 0.8573, 0.4662, 0.9209], ["Sc", 0.1802, 0.4365, 0.6785], ["O", 0.4705, 0.5226, 0.9042], ["Zr", 0.0003, 0.2707, 0.8717], ["Zr", 0.2013, 0.0244, 0.8978], ["O", 0.2342, 0.3472, 0.5082], ["O", 0.9258, 0.4348, 0.8656], ["Sc", 0.3892, 0.8321, 0.9067], ["O", 0.2527, 0.2721, 0.6766], ["Sc", 0.3679, 0.5648, 0.5994], ["O", 0.2741, 0.2286, 0.5802], ["O", 0.3518, 0.4598, 0.651], ["O", 0.1574, 0.0858, 0.7278], ["O", 0.2365, 0.7868, 0.7927], ["O", 0.1229, 0.061, 0.6098], ["O", 0.4452, 0.1428, 0.6422], ["O", 0.0284, 0.2025, 0.8013], ["Sc", 0.5034, 0.8005, 0.6226], ["O", 0.6912, 0.475, 0.9058], ["O", 0.1293, 0.11, 0.4801], ["O", 0.732, 0.8084, 0.5171], ["O", 0.5065, 0.9005, 0.6751], ["O", 0.8939, 0.5801, 0.6118], ["O", 0.6584, 0.1045, 0.9663], ["O", 0.4221, 0.6571, 0.7498], ["O", 0.4957, 0.3713, 0.4964], ["Sc", 0.8925, 0.8831, 0.5362], ["O", 0.6565, 0.4344, 0.6028], ["O", 0.0549, 0.5347, 0.5129], ["O", 0.9735, 0.7348, 0.5486], ["O", 0.0653, 0.6931, 0.8588], ["Sc", 0.7219, 0.5876, 0.6189], ["O", 0.296, 0.6906, 0.9034], ["O", 0.8011, 0.9799, 0.8924], ["O", 0.1332, 0.5256, 0.7915], ["O", 0.1623, 0.5206, 0.8948], ["O", 0.497, 0.3233, 0.9517], ["Zr", 0.2972, 0.1277, 0.7533], ["O", 0.1038, 0.0337, 0.9504], ["Zr", 0.5818, 0.0513, 0.6581], ["O", 0.0015, 0.9023, 0.7909], ["O", 0.2106, 0.543, 0.5729], ["O", 0.247, 0.8895, 0.8636], ["Sc", 0.9138, 0.3983, 0.7181], ["O", 0.4204, 0.6694, 0.6461], ["O", 0.6072, 0.2034, 0.8867], ["Sc", 0.6143, 0.8644, 0.8341], ["Sc", 0.796, 0.1024, 0.7179], ["Sc", 0.8747, 0.9976, 0.8373], ["Sc", 0.8236, 0.8619, 0.6509], ["O", 0.5788, 0.5852, 0.5015], ["Sc", 0.952, 0.661, 0.6709], ["Sc", 0.0583, 0.5251, 0.8466], ["O", 0.2425, 0.7474, 0.5063], ["Zr", 0.5608, 0.1382, 0.7697], ["O", 0.2621, 0.2822, 0.7829], ["O", 0.6391, 0.7218, 0.6019], ["Sc", 0.7466, 0.1288, 0.9106], ["O", 0.4701, 0.1776, 0.542], ["O", 0.8616, 0.9512, 0.7023], ["O", 0.593, 0.3173, 0.6809], ["O", 0.689, 0.9503, 0.629], ["O", 0.7841, 0.6933, 0.665], ["O", 0.6325, 0.1169, 0.4766], ["Sc", 0.5384, 0.8881, 0.7342], ["O", 0.5932, 0.5657, 0.6996], ["O", 0.8184, 0.3859, 0.9749], ["O", 0.946, 0.4221, 0.5617], ["O", 0.4712, 0.9275, 0.8633], ["O", 0.7344, 0.5801, 0.5534], ["Zr", 0.9516, 0.9625, 0.9305], ["O", 0.5752, 0.703, 0.8573], ["O", 0.1327, 0.6338, 0.9783], ["O", 0.7434, 0.1399, 0.6627], ["O", 0.1996, 0.8039, 0.5812], ["Zr", 0.8512, 0.8634, 0.7565], ["Sc", 0.1388, 0.0905, 0.5434], ["Sc", 0.5441, 0.3662, 0.9006], ["O", 0.4414, 0.7204, 0.5656], ["O", 0.4473, 0.9333, 0.5896], ["Sc", 0.6197, 0.4087, 0.7346], ["O", 0.6927, 0.8215, 0.733], ["O", 0.8609, 0.0605, 0.7765], ["O", 0.246, 0.5632, 0.7139], ["Sc", 0.0633, 0.0579, 0.7741], ["O", 0.1068, 0.3639, 0.6171], ["O", 0.1333, 0.1734, 0.8819], ["O", 0.0269, 0.9628, 0.8714]]}, "definitions": "The barrier for holes is the channel's valence edge less the insulator's, and that for electrons is the insulator's conduction edge less the channel's. By our own rule, the glass's valence edge passes over one filled level for every 20 anions, which in oxides usually puts it 0.2 to 0.7 eV under the highest, and with nitrogen can put it further. Its conduction edge passes over up to as many empty levels that are spread over fewer than ten atoms.", "run_times": ["r²SCAN and HSE06 on the channel's crystal in our DFT code (8 atoms): 118 s on 16 vCPUs (AMD EPYC).", "melt, quench and vibrations of the glass with PET-MAD, 6 runs (106 atoms): 1,448 to 1,593 s each on 4 vCPUs (AMD EPYC, Intel Xeon).", "r²SCAN relaxation of the glass in our DFT code, 6 runs (106 atoms): 140 to 406 s each on 16 vCPUs (AMD EPYC, Intel Xeon).", "levels of the glass in our DFT code, once with HSE06 and twice with dielectric-dependent PBE0, 6 runs (106 atoms): 230 to 471 s each on 16 vCPUs (AMD EPYC, Intel Xeon).", "melt and quench of the insulator on the channel with PET-MAD, 10 runs (251 atoms): 441 to 1,296 s each on 16 vCPUs (AMD EPYC, Intel Xeon).", "r²SCAN relaxation of the stack in our DFT code, 10 runs (251 atoms): 242 to 664 s each on 16 vCPUs (AMD EPYC, Intel Xeon)."]}